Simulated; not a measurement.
{"step": "Ir(hfac)* → Ir(CF3C(O)CC(CF3)O)* + H*", "abbreviations": {"hfac": "hexafluoroacetylacetonate, C5HO2F6"}, "face": "Ir(111)", "about": "Part of a network of reactions for the thermal atomic layer deposition of Ir on itself. The slab was cut from the crystal at rev-vdW-DF2's lattice (a = 3.859 Å), and is 11.1 Å thick, with its lowest 67% of atoms held. In rev-vdW-DF2's tests of this slab with Cl, CO and an adatom, a finer k-mesh than the energies' moved an energy of adsorption by up to 0.02 eV (1.0%), a wider cell (where the site was the same) by 0.05 eV (2.3%), and more held layers by 0.06 eV (2.9%), where the percentages are of those energies' mean size.", "method": "Plane-wave PAW DFT in our DFT code. rev-vdW-DF2 made the structures and vibrations, from starts that learned potentials proposed, and r²SCAN+rVV10, optB88-vdW and RPBE are single points on those structures. optB88-vdW is close kin to rev-vdW-DF2, so their agreement shows little, and RPBE has no dispersion, so it binds large fragments too weakly. A star marks what is adsorbed. Each fragment is alone in its cell on a clean face, where a film that grows is crowded and rough. Energies are electronic, with no zero-point energy unless they say so. The slab is Ir150, with its lowest 100 atoms held, in a cell of 1.61 nm² by 30 Å, with a dipole correction. Its k-mesh is 2×2 shifted for structures and 3×3 shifted for energies, which are extrapolated from a Gaussian smearing of 0.2 eV. Each energy had a search for lower electronic states. rev-vdW-DF2's also tested for a magnet, and the other methods have spin only where it found one. Wavenumbers are with the slab held still, so by the reduced mass the stretch of a bond to one of its atoms is too low, by up to about half where that atom is much the lighter. Reactants and products are each at their lowest found, and apart, from runs that aren't among those timed here. Atoms count as bonded within 1.22 times the sum of their covalent radii plus 0.1 Å, and hollows of different stacking aren't told apart.", "search": "The learned potential PET-MAD began 18 scans and 40 guesses with the bonds half made, and refined the lowest, which it also tried at 24 other places. Another learned potential climbed from 32 copies of the lowest tops. DFT tried 2 of the lowest paths, and a lower one may exist. Moves between sites and conformers are taken to be faster than the step. One calculator jumped between all these structures, which is the likely cause of any warning on its trajectory's energy.", "known_errors": ["Against 15 barriers of small molecules on Ru, Rh, Ir and NiAl, derived from measurements (three are those of functionals that match molecular beams, one of them RPBE), the mean absolute error was 0.41 eV (46% of the mean size) in rev-vdW-DF2, 0.50 (55%) in r²SCAN+rVV10, 0.35 (39%) in optB88-vdW and 0.16 (18%) in RPBE. On average rev-vdW-DF2 put the 7 from the gas 0.56 eV (77%) too low, the 5 splittings on the surface 0.29 eV (31%) too low and the 3 recombinations 0.28 eV (22%) too high. In rev-vdW-DF2, 29 differences between them of over 0.2 eV (0.87 on average) were 58% off, and 86% had the right sign. So rev-vdW-DF2 missed our pass mark (0.2 eV and 25%, with differences under 50% off and 85% right in sign). RPBE met it. Trends between faces are barely tested. No measured case had a halogen, a precursor or a large ligand, or was on Mo or a silicide.", "In all 26 whole reactions that were checked against tabulated enthalpies (of metal halides, carbonyls and RuO₄), all four methods put the way from the gaseous precursor to the film too far uphill, by a mean 1.6 to 1.9 eV a molecule (47% to 57% of the mean size). Their spread doesn't show this error, and how it's shared among the steps is unknown.", "A random 162 steps were searched again on PET-MAD alone, about three times as hard and from another seed. In rev-vdW-DF2 its top was over 0.1 eV lower (about 14% of a typical barrier) in 24, and that much higher in 11. Only 10 of the lower ones were converged saddles that lead to the products, and those were at most 0.5 eV lower.", "As a test of the program alone, VASP made r²SCAN+rVV10 single points on the same structures for 1099 steps of smaller fragments without spin. Its barriers differed from our DFT code's by a mean 0.004 eV (0.6% of their mean size), and by at most 0.03."], "outcome": "The top is a saddle that was converged on DFT's forces, with a negative curvature along its mode. DFT relaxations from its two sides gave the structures before and after it. Those could stop at 0.05 eV/Å, so either may be a shelf and no true minimum.", "top_above_the_reactants_eV": {"rev-vdW-DF2": 1.24, "r²SCAN+rVV10": 1.02, "optB88-vdW": 1.4, "RPBE": 2.58, "range": "1.56 eV, 100% of their mean size (0.38 eV without RPBE)"}, "reaction_energy_eV": {"rev-vdW-DF2": 0.0, "r²SCAN+rVV10": -0.38, "optB88-vdW": 0.13, "RPBE": 1.36, "range": "1.74 eV, 372% of their mean size (0.51 eV without RPBE)", "signs": "differ"}, "rates": {"about": "By transition-state theory, at kT/h over the highest in free energy of the top and the two sides, with no tunnelling, diffusion or count of equivalent paths. Where two fragments meet, a constant is per site, and is to be multiplied by both coverages. The adsorbate's atoms vibrate harmonically on a rigid slab, with imaginary modes and those under 50 cm⁻¹ raised to that, which understates the entropy of what is loosely bound.", "°C": [200, 300, 400], "forward": {"rev-vdW-DF2_zero_point_change_to_the_top_eV": -0.22, "rev-vdW-DF2_prefactor_over_the_top_at_300_°C_per_s": "9.3e+11", "log10_rate_constant_per_s": {"rev-vdW-DF2": [1.0, 2.9, 4.4], "r²SCAN+rVV10": [3.4, 5.0, 6.1], "optB88-vdW": [-0.7, 1.6, 3.2], "RPBE": [-13.3, -8.8, -5.6], "range": [16.7, 13.8, 11.7], "range_without_RPBE": [4.1, 3.4, 2.9]}}, "backward": {"rev-vdW-DF2_zero_point_change_to_the_top_eV": -0.04, "rev-vdW-DF2_prefactor_over_the_top_at_300_°C_per_s": "1.4e+13", "log10_rate_constant_per_s": {"rev-vdW-DF2": [0.3, 2.5, 4.1], "r²SCAN+rVV10": [-1.4, 1.2, 3.0], "optB88-vdW": [0.1, 2.4, 4.0], "RPBE": [0.5, 2.8, 4.3], "range": [1.9, 1.6, 1.3], "range_without_RPBE": [1.7, 1.3, 1.1]}}}, "in_rev-vdW-DF2": {"apart": {"Ir(hfac)*": "Ir to 3 Ir", "Ir(CF3C(O)CC(CF3)O)*": "Ir to 3 Ir; O to 1 Ir; C to 2 Ir; C to 1 Ir", "H*": "H to 1 Ir"}, "along_the_path": {"before": {"eV_against_the_top_on_the_structures_mesh": -0.36, "parting_C4–H5_Å": 1.1, "bonded": "Ir to 3 Ir; C to 1 Ir (×2)"}, "top": {"eV_against_the_top_on_the_structures_mesh": 0.0, "parting_C4–H5_Å": 1.5, "bonded": "Ir to 3 Ir; C to 1 Ir; C to 2 Ir; H to 1 Ir"}, "after": {"eV_against_the_top_on_the_structures_mesh": -0.54, "parting_C4–H5_Å": 2.78, "bonded": "Ir to 3 Ir; C to 1 Ir; C to 2 Ir; H to 2 Ir"}}, "at_the_top": {"bonds_to_the_slab_Å": {"Ir1–Ir(s)": [2.46, 2.51, 2.51], "C3–Ir(s)": [2.19], "C4–Ir(s)": [2.14, 2.17], "H5–Ir(s)": [1.67]}, "own_bonds_Å": {"Ir1–O2": 2.06, "O2–C3": 1.35, "C3–C4": 1.55, "C4–C6": 1.48, "Ir1–O7": 2.15, "C6–O7": 1.26, "C6–C8": 1.55, "C8–F9": 1.35, "C8–F10": 1.35, "C8–F11": 1.34, "C3–C12": 1.55, "C12–F13": 1.36, "C12–F14": 1.36, "C12–F15": 1.34}, "bader_charge_e": -0.39, "bader_charges_e": {"Ir1": 0.48, "O2": -0.95, "C3": 0.56, "C4": -0.2, "C6": 0.85, "O7": -1.0, "C8": 1.8, "F9": -0.62, "F10": -0.63, "F11": -0.61, "C12": 1.75, "F13": -0.64, "F14": -0.61, "F15": -0.63}, "work_function_eV": {"clean": 5.75, "with_it": 5.79}, "d_band_centre_of_the_bonded_atoms_when_clean_eV": -2.13, "largest_move_of_a_slab_atom_Å": 0.17, "wavenumbers_cm-1": "812i 22 42 58 59 66 73 88 118 122 150 159 181 214 231 249 274 309 353 385 443 474 492 501 517 559 562 605 618 660 689 727 755 846 929 1047 1048 1068 1091 1117 1130 1177 1220 1427 1947", "structure_Å": "Ir1 0.00 0.00 1.90; O2 -1.78 0.67 2.70; C3 -2.13 1.85 2.16; C4 -0.92 2.76 1.79; H5 -1.41 4.18 1.82; C6 0.12 2.71 2.84; O7 0.62 1.61 3.19; C8 0.57 3.92 3.69; F9 1.83 4.29 3.34; F10 -0.24 4.99 3.52; F11 0.57 3.59 4.99; C12 -3.14 2.49 3.15; F13 -3.60 3.72 2.78; F14 -2.51 2.68 4.35; F15 -4.20 1.70 3.36; Ir(s) -0.02 1.75 0.09; Ir(s) 1.49 -0.78 0.10; Ir(s) -1.45 -0.83 0.03; Ir(s) -2.78 1.64 0.08; Ir(s) -1.35 4.07 0.16"}}, "notes": ["Whatever has over nine atoms other than H is in a wider cell than the rest. Each energy is taken against its own cell's clean slab."], "run_times": ["a search for a fragment's poses with the learned potential PET-MAD (165 atoms): 1,698 s on 16 vCPUs (AMD EPYC).", "a search for a step's saddles with the learned potential PET-MAD (165 atoms): 1,973 s on 16 vCPUs (AMD EPYC).", "rev-vdW-DF2 search for a saddle and its ends in our DFT code, with the learned potential PET-MAD choosing the steps (165 atoms): 5,886 s on 16 vCPUs (Intel Xeon).", "rev-vdW-DF2 relaxation of a slab in our DFT code (150 atoms): 177 s on 16 vCPUs (AMD EPYC).", "a run of our DFT code that needed more memory, 2 runs (150 to 165 atoms): 260 to 293 s each on 16 vCPUs (AMD EPYC).", "rev-vdW-DF2 single point on a slab in our DFT code, with a search for lower electronic states, 2 runs (150 to 165 atoms): 962 to 1,539 s each on 32 vCPUs (AMD EPYC, Intel Xeon).", "r²SCAN+rVV10 single point on a slab in our DFT code, with a search for lower electronic states, 2 runs (150 to 165 atoms): 475 to 604 s each on 16 vCPUs (AMD EPYC).", "optB88-vdW single point on a slab in our DFT code, with a search for lower electronic states, 2 runs (150 to 165 atoms): 189 to 240 s each on 16 vCPUs (AMD EPYC).", "RPBE single point on a slab in our DFT code, with a search for lower electronic states, 2 runs (150 to 165 atoms): 123 to 180 s each on 16 vCPUs (AMD EPYC).", "rev-vdW-DF2 single point on a slab in our DFT code, with a search for lower electronic states (150 atoms): 111 s on 16 vCPUs (AMD EPYC).", "searches for saddles and their ends with a learned potential, and not DFT (165 atoms): 27 s on one shared H100.", "rev-vdW-DF2 force constants of an adsorbate by finite differences in our DFT code, 3 runs (165 atoms): 1,571 to 2,483 s each on 16 vCPUs (AMD EPYC)."]}